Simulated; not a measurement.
{"material": "amorphous Mg₀.₆P₀.₄O₁.₆ on Si", "family": "amorphous insulators on silicon, germanium and other cubic channels", "design": {"channel": "Si", "host": "Mg", "guest": "P", "share": 0.4, "nitrogen": 0}, "what": "one periodic stack of amorphous Mg₀.₆P₀.₄O₁.₆ and Si(001), with two interfaces", "formula": "Mg30O96P20Si88", "method": "A stack is periodic, with two abrupt interfaces on Si(001), and has no native oxide, interlayer, hydrogen or fixed charge. The insulator has just enough extra anions to take the electrons of the faces' cut bonds. The insulator was melted and quenched between the faces by the learned potential PET-MAD, with every mass set to 25 u, under restraints that keep the channel whole, its back bonds free of anions, the anions apart and the film unpolarised. Then r²SCAN relaxed it for up to about eight steps at one k-point, with the channel's inner planes held, and lined up the two sides by the potentials at their atoms. The insulator's edges are medians over 6 cells of the glass alone, which PET-MAD quenched and r²SCAN relaxed. They are from PBE0 with 1/ε∞ of exact exchange, in one snapshot of PET-MAD's zero-point and 300 K vibrations. The channel's edges are HSE06's at r²SCAN's lattice, with the valence edge raised as spin–orbit coupling raises r²SCAN's. The code is our DFT code, but for the channel's lattice and spin–orbit shift and the glass's ε∞, which are VASP's.", "check_against_measurements": {"summary": "This method failed its check, against internal photoemission from one group on 12 channels and photoemission from seven groups on silicon. Between channels, a change in the insulator's conduction edge over the channel's valence edge was 0.68 eV off (root mean square), where 0.5 was allowed and predicting no change gives 0.70. A change of insulator was 0.69 eV off for electrons, against 0.64, and 0.87 for holes, against 0.92. Without silica, both were about twice as far off as predicting no change. Against internal photoemission, the conduction edges of insulators other than silica lay 0.5 eV too low on silicon, on average, and 0.5 eV too high on germanium. Barriers for holes were 0.7 eV too high on average, and Al₂O₃'s and HfO₂'s on silicon 0.9 to 2.3 eV too high. Nine of the alloy channels weren't compared, SiGe among them. The channel's gap, which the barrier for electrons subtracts, is unchecked, as are the density, the permittivity and the bonds.", "properties": {}}, "caveats": ["The potential feels no long-range field, and it sets where the ions near the interface end up, and so the interface's dipole. Melting eight pairs again in r²SCAN moved their mean barriers by up to 0.7 eV, and the standard errors leave that out.", "A stack has a gap if r²SCAN gives it over 0.3 eV at its one k-point. The others are averaged in, and the mean is unsound if they are the majority.", "By our own rule, a cell is partly crystallised if its cations' strongest Bragg peak is over half a perfect crystal's. Glassy ones have 0.15 to 0.4 of it, and some lie between.", "The hybrid's gaps of these glasses can miss those of real films by about 2 eV either way. Silica's is 9.9 eV against a measured 8.9 (Afanas'ev and Stesmans, 2000)."], "against_photoemission": "This very pair wasn't compared. In the check's MgO on Si, the insulator's conduction edge over the channel's valence edge is 0.80 eV below one group's measured value, and the barrier for holes is 0.31 eV above what follows from that group's gap of the insulator. This design may miss by another amount.", "this_stack": {"electron_barrier_ev": 2.888, "hole_barrier_ev": 4.399, "r2scan_gap_at_one_k_point_ev": 1.249}, "mean_of_all_stacks": {"electron_barrier_ev": 3.05, "hole_barrier_ev": 4.231, "percent_with_a_gap": 60.0}, "partly_crystallised": false, "strongest_bragg_peak_of_the_cations": 0.18, "mean_atom_of_the_channel_faces": {"bonds_to_insulator_anions": 2.0, "bonds_to_insulator_cations": 0.062, "bonds_along_the_face": 0.0, "share_with_under_four_bonds": 0.0}, "largest_force_left_ev_angstrom": 0.106, "quench_ps": 14.1, "structure_from_learned_potential": {"lattice_angstrom": [[10.88, 0.0, 0.0], [0.0, 10.88, 0.0], [0.0, 0.0, 31.611]], "sites_fractional": [["Si", 0.9816, 0.973, 0.4315], ["Si", 0.2769, 0.2822, 0.4309], ["Si", 0.0265, 0.4871, 0.4255], ["Si", 0.2142, 0.7133, 0.4313], ["Si", 0.5205, 0.0127, 0.4356], ["Si", 0.7233, 0.2242, 0.4341], ["Si", 0.4753, 0.4908, 0.4244], ["Si", 0.7723, 0.7725, 0.4289], ["Si", 0.1365, 0.365, 0.3814], ["Si", 0.3738, 0.1196, 0.3932], ["Si", 0.1187, 0.8653, 0.3879], ["Si", 0.3655, 0.6296, 0.385], ["Si", 0.625, 0.3726, 0.3897], ["Si", 0.8727, 0.1223, 0.391], ["Si", 0.626, 0.8777, 0.3883], ["Si", 0.8761, 0.6147, 0.3903], ["Si", 0.9966, 0.2434, 0.3447], ["Si", 0.248, 0.9976, 0.3473], ["Si", 0.9948, 0.7434, 0.3444], ["Si", 0.2513, 0.501, 0.3412], ["Si", 0.4974, 0.2462, 0.3464], ["Si", 0.75, 0.0018, 0.3447], ["Si", 0.5001, 0.7523, 0.345], ["Si", 0.7485, 0.4975, 0.3457], ["Si", 0.125, 0.125, 0.3011], ["Si", 0.375, 0.375, 0.3011], ["Si", 0.125, 0.625, 0.3011], ["Si", 0.375, 0.875, 0.3011], ["Si", 0.625, 0.125, 0.3011], ["Si", 0.875, 0.375, 0.3011], ["Si", 0.625, 0.625, 0.3011], ["Si", 0.875, 0.875, 0.3011], ["Si", 0.0, 0.0, 0.2581], ["Si", 0.25, 0.25, 0.2581], ["Si", 0.0, 0.5, 0.2581], ["Si", 0.25, 0.75, 0.2581], ["Si", 0.5, 0.0, 0.2581], ["Si", 0.75, 0.25, 0.2581], ["Si", 0.5, 0.5, 0.2581], ["Si", 0.75, 0.75, 0.2581], ["Si", 0.125, 0.375, 0.2151], ["Si", 0.375, 0.125, 0.2151], ["Si", 0.125, 0.875, 0.2151], ["Si", 0.375, 0.625, 0.2151], ["Si", 0.625, 0.375, 0.2151], ["Si", 0.875, 0.125, 0.2151], ["Si", 0.625, 0.875, 0.2151], ["Si", 0.875, 0.625, 0.2151], ["Si", 0.0, 0.25, 0.1721], ["Si", 0.25, 0.0, 0.1721], ["Si", 0.0, 0.75, 0.1721], ["Si", 0.25, 0.5, 0.1721], ["Si", 0.5, 0.25, 0.1721], ["Si", 0.75, 0.0, 0.1721], ["Si", 0.5, 0.75, 0.1721], ["Si", 0.75, 0.5, 0.1721], ["Si", 0.125, 0.125, 0.1291], ["Si", 0.375, 0.375, 0.1291], ["Si", 0.125, 0.625, 0.1291], ["Si", 0.375, 0.875, 0.1291], ["Si", 0.625, 0.125, 0.1291], ["Si", 0.875, 0.375, 0.1291], ["Si", 0.625, 0.625, 0.1291], ["Si", 0.875, 0.875, 0.1291], ["Si", 0.9969, 0.0058, 0.0863], ["Si", 0.2534, 0.2467, 0.0853], ["Si", 0.9991, 0.4991, 0.0847], ["Si", 0.2499, 0.7519, 0.0845], ["Si", 0.4998, 0.0, 0.0855], ["Si", 0.7505, 0.2514, 0.084], ["Si", 0.4948, 0.5038, 0.0866], ["Si", 0.7605, 0.741, 0.0882], ["Si", 0.122, 0.3687, 0.0436], ["Si", 0.3809, 0.1252, 0.0392], ["Si", 0.1258, 0.886, 0.0436], ["Si", 0.3706, 0.6231, 0.0406], ["Si", 0.6209, 0.3825, 0.0437], ["Si", 0.8768, 0.1273, 0.0397], ["Si", 0.6364, 0.8698, 0.0502], ["Si", 0.881, 0.6263, 0.0391], ["Si", 0.0221, 0.2327, 0.9953], ["Si", 0.229, 0.0253, 0.9981], ["Si", 0.9838, 0.7882, 0.0002], ["Si", 0.2534, 0.4784, 0.9993], ["Si", 0.4768, 0.2843, 0.9996], ["Si", 0.7624, 0.9766, 0.0032], ["Si", 0.5314, 0.7329, 0.0078], ["Si", 0.7243, 0.5226, 0.9998], ["O", 0.4682, 0.9357, 0.9034], ["O", 0.4432, 0.795, 0.7262], ["O", 0.7426, 0.2451, 0.8259], ["O", 0.9055, 0.7526, 0.6488], ["O", 0.5405, 0.3697, 0.6235], ["O", 0.7796, 0.2744, 0.48], ["Mg", 0.0691, 0.6682, 0.6449], ["Mg", 0.2629, 0.2467, 0.8524], ["Mg", 0.862, 0.2582, 0.7785], ["O", 0.6317, 0.6412, 0.9821], ["O", 0.8684, 0.7488, 0.5713], ["O", 0.4886, 0.2041, 0.7708], ["O", 0.6246, 0.6072, 0.5341], ["Mg", 0.4014, 0.7722, 0.8556], ["O", 0.0207, 0.3033, 0.8105], ["O", 0.0638, 0.7695, 0.9554], ["O", 0.4914, 0.4178, 0.8068], ["Mg", 0.8023, 0.3189, 0.9196], ["O", 0.2007, 0.0919, 0.8155], ["Mg", 0.5032, 0.189, 0.5647], ["O", 0.7771, 0.123, 0.7413], ["O", 0.7068, 0.797, 0.8922], ["Mg", 0.2854, 0.5684, 0.9009], ["O", 0.4976, 0.999, 0.5589], ["O", 0.349, 0.9177, 0.8221], ["Mg", 0.3537, 0.5505, 0.7848], ["O", 0.4663, 0.7915, 0.628], ["O", 0.89, 0.5974, 0.7402], ["P", 0.6387, 0.6047, 0.4872], ["O", 0.9258, 0.4154, 0.8739], ["P", 0.9826, 0.6692, 0.5555], ["O", 0.2497, 0.7362, 0.6603], ["O", 0.9634, 0.8295, 0.8856], ["O", 0.1279, 0.1271, 0.9811], ["O", 0.922, 0.0644, 0.6843], ["O", 0.8744, 0.3701, 0.7217], ["Mg", 0.1552, 0.6767, 0.8231], ["O", 0.7352, 0.8901, 0.6136], ["Mg", 0.1445, 0.8892, 0.5063], ["O", 0.4144, 0.2552, 0.8827], ["P", 0.7958, 0.2332, 0.5294], ["O", 0.5848, 0.9538, 0.7605], ["Mg", 0.0346, 0.4606, 0.927], ["O", 0.2178, 0.2659, 0.4799], ["Mg", 0.866, 0.4558, 0.4976], ["O", 0.7227, 0.5085, 0.4694], ["P", 0.4264, 0.3276, 0.7762], ["O", 0.6654, 0.7813, 0.7139], ["O", 0.9011, 0.9197, 0.7497], ["P", 0.0129, 0.7249, 0.911], ["P", 0.6897, 0.7417, 0.8472], ["Mg", 0.8887, 0.2441, 0.6749], ["O", 0.1215, 0.5972, 0.4388], ["O", 0.3836, 0.3827, 0.4416], ["O", 0.0577, 0.0218, 0.473], ["O", 0.1159, 0.6566, 0.8875], ["O", 0.8537, 0.3532, 0.5486], ["Mg", 0.6606, 0.4204, 0.8312], ["O", 0.5651, 0.7874, 0.83], ["O", 0.2934, 0.3097, 0.7948], ["Mg", 0.2851, 0.657, 0.5321], ["Mg", 0.7362, 0.6187, 0.9185], ["O", 0.51, 0.5807, 0.4661], ["O", 0.4343, 0.4672, 0.9145], ["Mg", 0.9409, 0.9002, 0.8286], ["O", 0.7668, 0.4449, 0.7826], ["O", 0.8758, 0.871, 0.4463], ["Mg", 0.5985, 0.1221, 0.7286], ["O", 0.6876, 0.6018, 0.8559], ["O", 0.5281, 0.2721, 0.9508], ["P", 0.4205, 0.9265, 0.527], ["Mg", 0.0451, 0.1966, 0.4978], ["O", 0.5659, 0.258, 0.6898], ["Mg", 0.8125, 0.765, 0.7504], ["Mg", 0.5234, 0.9708, 0.8162], ["P", 0.2483, 0.3393, 0.5256], ["O", 0.2303, 0.9444, 0.7538], ["O", 0.0183, 0.5762, 0.5911], ["O", 0.9422, 0.6056, 0.5161], ["Mg", 0.2665, 0.7839, 0.7256], ["O", 0.6701, 0.2046, 0.5444], ["O", 0.4034, 0.4113, 0.7372], ["P", 0.5574, 0.8735, 0.7216], ["O", 0.4356, 0.7878, 0.5354], ["Mg", 0.5475, 0.7003, 0.5779], ["P", 0.4957, 0.3438, 0.9075], ["P", 0.2239, 0.9572, 0.8017], ["P", 0.3679, 0.6899, 0.6372], ["O", 0.0483, 0.5261, 0.8142], ["Mg", 0.4281, 0.4037, 0.6742], ["O", 0.288, 0.9686, 0.5281], ["O", 0.1231, 0.3047, 0.5466], ["O", 0.6764, 0.0208, 0.9663], ["O", 0.4386, 0.5942, 0.6647], ["O", 0.9691, 0.3086, 0.9551], ["P", 0.8008, 0.483, 0.7376], ["O", 0.2431, 0.7586, 0.4787], ["O", 0.869, 0.8773, 0.9867], ["O", 0.9183, 0.626, 0.9238], ["O", 0.6999, 0.6686, 0.6207], ["O", 0.5536, 0.9715, 0.6865], ["O", 0.4734, 0.9523, 0.4805], ["P", 0.1318, 0.3937, 0.6764], ["O", 0.2095, 0.6448, 0.7603], ["O", 0.7586, 0.4664, 0.9541], ["Mg", 0.6163, 0.6383, 0.6762], ["O", 0.337, 0.7559, 0.9151], ["O", 0.2562, 0.3789, 0.6564], ["P", 0.3897, 0.8701, 0.9359], ["O", 0.4724, 0.8315, 0.9733], ["O", 0.2598, 0.4763, 0.5198], ["O", 0.692, 0.5152, 0.71], ["O", 0.1492, 0.3882, 0.8706], ["O", 0.1911, 0.5141, 0.9546], ["O", 0.8961, 0.1376, 0.5288], ["O", 0.3212, 0.6235, 0.84], ["O", 0.8718, 0.0594, 0.8317], ["O", 0.9921, 0.3901, 0.4624], ["P", 0.8015, 0.769, 0.6171], ["O", 0.1257, 0.3483, 0.7228], ["P", 0.0329, 0.4098, 0.8419], ["Mg", 0.0702, 0.5307, 0.7469], ["O", 0.6871, 0.7328, 0.4711], ["O", 0.358, 0.2741, 0.5435], ["Mg", 0.1414, 0.2204, 0.7695], ["O", 0.792, 0.7784, 0.8154], ["O", 0.3585, 0.3727, 0.9933], ["O", 0.1238, 0.867, 0.8189], ["O", 0.3368, 0.6345, 0.5939], ["O", 0.9942, 0.1309, 0.7554], ["O", 0.0928, 0.7557, 0.5489], ["Mg", 0.5691, 0.9639, 0.6235], ["Mg", 0.004, 0.3844, 0.5865], ["O", 0.6472, 0.0438, 0.8509], ["O", 0.0921, 0.5309, 0.6818], ["O", 0.6218, 0.1194, 0.4476], ["O", 0.7495, 0.2671, 0.6394], ["Mg", 0.6517, 0.9756, 0.9098], ["O", 0.5603, 0.1434, 0.6212], ["O", 0.2882, 0.9556, 0.9545], ["P", 0.9, 0.0512, 0.7314], ["P", 0.7645, 0.1271, 0.8514], ["P", 0.6104, 0.2615, 0.6433], ["O", 0.0319, 0.3327, 0.6469], ["O", 0.6257, 0.3617, 0.8892], ["O", 0.7851, 0.1512, 0.8985]]}, "structure_after_r2scan": {"lattice_angstrom": [[10.88, 0.0, 0.0], [0.0, 10.88, 0.0], [0.0, 0.0, 31.611]], "sites_fractional": [["Si", 0.9842, 0.9755, 0.4313], ["Si", 0.2832, 0.2843, 0.4287], ["Si", 0.0322, 0.4876, 0.425], ["Si", 0.2182, 0.7135, 0.4312], ["Si", 0.5257, 0.018, 0.4345], ["Si", 0.7266, 0.2285, 0.4327], ["Si", 0.4791, 0.494, 0.4238], ["Si", 0.7755, 0.7764, 0.4292], ["Si", 0.1399, 0.3668, 0.3802], ["Si", 0.3771, 0.1201, 0.3923], ["Si", 0.1209, 0.866, 0.3883], ["Si", 0.3689, 0.6324, 0.3847], ["Si", 0.6286, 0.3766, 0.3891], ["Si", 0.876, 0.125, 0.3909], ["Si", 0.6293, 0.8799, 0.3881], ["Si", 0.8783, 0.6161, 0.3915], ["Si", 0.9986, 0.2452, 0.3441], ["Si", 0.249, 0.9976, 0.3468], ["Si", 0.996, 0.744, 0.3447], ["Si", 0.2542, 0.5037, 0.3407], ["Si", 0.4997, 0.2489, 0.346], ["Si", 0.7523, 0.0039, 0.3444], ["Si", 0.5028, 0.7545, 0.3446], ["Si", 0.7516, 0.5008, 0.3454], ["Si", 0.125, 0.125, 0.3011], ["Si", 0.375, 0.375, 0.3011], ["Si", 0.125, 0.625, 0.3011], ["Si", 0.375, 0.875, 0.3011], ["Si", 0.625, 0.125, 0.3011], ["Si", 0.875, 0.375, 0.3011], ["Si", 0.625, 0.625, 0.3011], ["Si", 0.875, 0.875, 0.3011], ["Si", 0.0, 0.0, 0.2581], ["Si", 0.25, 0.25, 0.2581], ["Si", 0.0, 0.5, 0.2581], ["Si", 0.25, 0.75, 0.2581], ["Si", 0.5, 0.0, 0.2581], ["Si", 0.75, 0.25, 0.2581], ["Si", 0.5, 0.5, 0.2581], ["Si", 0.75, 0.75, 0.2581], ["Si", 0.125, 0.375, 0.2151], ["Si", 0.375, 0.125, 0.2151], ["Si", 0.125, 0.875, 0.2151], ["Si", 0.375, 0.625, 0.2151], ["Si", 0.625, 0.375, 0.2151], ["Si", 0.875, 0.125, 0.2151], ["Si", 0.625, 0.875, 0.2151], ["Si", 0.875, 0.625, 0.2151], ["Si", 0.0, 0.25, 0.1721], ["Si", 0.25, 0.0, 0.1721], ["Si", 0.0, 0.75, 0.1721], ["Si", 0.25, 0.5, 0.1721], ["Si", 0.5, 0.25, 0.1721], ["Si", 0.75, 0.0, 0.1721], ["Si", 0.5, 0.75, 0.1721], ["Si", 0.75, 0.5, 0.1721], ["Si", 0.125, 0.125, 0.1291], ["Si", 0.375, 0.375, 0.1291], ["Si", 0.125, 0.625, 0.1291], ["Si", 0.375, 0.875, 0.1291], ["Si", 0.625, 0.125, 0.1291], ["Si", 0.875, 0.375, 0.1291], ["Si", 0.625, 0.625, 0.1291], ["Si", 0.875, 0.875, 0.1291], ["Si", 0.9962, 0.006, 0.0863], ["Si", 0.252, 0.2476, 0.0852], ["Si", 0.998, 0.4991, 0.0848], ["Si", 0.2499, 0.7516, 0.0848], ["Si", 0.4991, 1.0, 0.0857], ["Si", 0.7498, 0.2513, 0.084], ["Si", 0.4944, 0.503, 0.0861], ["Si", 0.7588, 0.7418, 0.088], ["Si", 0.1182, 0.368, 0.0435], ["Si", 0.3784, 0.1236, 0.0391], ["Si", 0.1236, 0.8834, 0.044], ["Si", 0.3671, 0.6214, 0.0402], ["Si", 0.6185, 0.3792, 0.0426], ["Si", 0.8736, 0.1256, 0.0397], ["Si", 0.6334, 0.8696, 0.0499], ["Si", 0.8775, 0.6237, 0.0389], ["Si", 0.0182, 0.2311, 0.9958], ["Si", 0.2241, 0.0242, 0.999], ["Si", 0.9802, 0.7853, 0.0012], ["Si", 0.2488, 0.4768, 0.9989], ["Si", 0.4714, 0.2829, 0.9987], ["Si", 0.7604, 0.9743, 0.0029], ["Si", 0.5274, 0.7321, 0.0082], ["Si", 0.72, 0.5214, 0.9991], ["O", 0.4594, 0.9346, 0.9038], ["O", 0.4359, 0.7929, 0.7257], ["O", 0.7307, 0.2454, 0.8236], ["O", 0.9141, 0.7682, 0.642], ["O", 0.523, 0.3552, 0.6167], ["O", 0.78, 0.283, 0.4784], ["Mg", 0.079, 0.6765, 0.6389], ["Mg", 0.2547, 0.2457, 0.8494], ["Mg", 0.8492, 0.2629, 0.776], ["O", 0.6273, 0.6406, 0.9822], ["O", 0.859, 0.7355, 0.5664], ["O", 0.4763, 0.2086, 0.7673], ["O", 0.6266, 0.6107, 0.5338], ["Mg", 0.3916, 0.7748, 0.8558], ["O", 0.0078, 0.3026, 0.8089], ["O", 0.0606, 0.763, 0.9566], ["O", 0.4791, 0.4207, 0.8041], ["Mg", 0.7952, 0.3176, 0.9184], ["O", 0.1876, 0.0921, 0.8128], ["Mg", 0.5108, 0.2023, 0.566], ["O", 0.7622, 0.1299, 0.7387], ["O", 0.6989, 0.7995, 0.8914], ["Mg", 0.2781, 0.5681, 0.9002], ["O", 0.5013, 0.0064, 0.5591], ["O", 0.3366, 0.9186, 0.8213], ["Mg", 0.3465, 0.5561, 0.7834], ["O", 0.4733, 0.7855, 0.6252], ["O", 0.8792, 0.6059, 0.7403], ["P", 0.6409, 0.6094, 0.4869], ["O", 0.9173, 0.4141, 0.8732], ["P", 0.985, 0.6737, 0.551], ["O", 0.2546, 0.7402, 0.6576], ["O", 0.958, 0.8317, 0.8886], ["O", 0.1243, 0.1262, 0.9815], ["O", 0.9014, 0.0803, 0.6789], ["O", 0.8669, 0.3808, 0.7209], ["Mg", 0.1466, 0.676, 0.8222], ["O", 0.715, 0.8661, 0.6042], ["Mg", 0.1504, 0.8922, 0.5054], ["O", 0.4058, 0.2531, 0.8806], ["P", 0.801, 0.2402, 0.5275], ["O", 0.5728, 0.9574, 0.7584], ["Mg", 0.0276, 0.4563, 0.9267], ["O", 0.224, 0.266, 0.4776], ["Mg", 0.8697, 0.4606, 0.4951], ["O", 0.7252, 0.5151, 0.4682], ["P", 0.4138, 0.3317, 0.773], ["O", 0.657, 0.7866, 0.7115], ["O", 0.8869, 0.9273, 0.7418], ["P", 0.0082, 0.7232, 0.9119], ["P", 0.6806, 0.7445, 0.8465], ["Mg", 0.8828, 0.2615, 0.6723], ["O", 0.1277, 0.5961, 0.4389], ["O", 0.3892, 0.3845, 0.4406], ["O", 0.0633, 0.0256, 0.4718], ["O", 0.1097, 0.6574, 0.8869], ["O", 0.8594, 0.3601, 0.5467], ["Mg", 0.6478, 0.4217, 0.8296], ["O", 0.5555, 0.7896, 0.8292], ["O", 0.2815, 0.3111, 0.7918], ["Mg", 0.3186, 0.6517, 0.5271], ["Mg", 0.7316, 0.62, 0.9175], ["O", 0.5112, 0.5831, 0.4664], ["O", 0.4239, 0.4637, 0.9135], ["Mg", 0.9322, 0.9011, 0.8329], ["O", 0.7582, 0.4485, 0.7822], ["O", 0.8785, 0.8743, 0.4472], ["Mg", 0.5846, 0.1265, 0.7256], ["O", 0.6787, 0.6044, 0.8549], ["O", 0.5187, 0.2685, 0.9492], ["P", 0.428, 0.9331, 0.5262], ["Mg", 0.0478, 0.2071, 0.4933], ["O", 0.5558, 0.2657, 0.6867], ["Mg", 0.8021, 0.7742, 0.7493], ["Mg", 0.5118, 0.971, 0.8143], ["P", 0.2563, 0.3395, 0.523], ["O", 0.22, 0.9409, 0.7524], ["O", 0.025, 0.5814, 0.5863], ["O", 0.9528, 0.6095, 0.5108], ["Mg", 0.2593, 0.7825, 0.7233], ["O", 0.6775, 0.2101, 0.5439], ["O", 0.3918, 0.4157, 0.7343], ["P", 0.5468, 0.8752, 0.7198], ["O", 0.4522, 0.7949, 0.5339], ["Mg", 0.5825, 0.7325, 0.5753], ["P", 0.4862, 0.3411, 0.9061], ["P", 0.2119, 0.9567, 0.8], ["P", 0.3687, 0.6884, 0.6329], ["O", 0.0391, 0.5252, 0.8132], ["Mg", 0.42, 0.4047, 0.6707], ["O", 0.2943, 0.9683, 0.5277], ["O", 0.1305, 0.3097, 0.5441], ["O", 0.6759, 0.0196, 0.9656], ["O", 0.4366, 0.5901, 0.6602], ["O", 0.9627, 0.3044, 0.9552], ["P", 0.7908, 0.491, 0.7375], ["O", 0.2515, 0.7573, 0.4787], ["O", 0.8671, 0.8749, 0.9869], ["O", 0.913, 0.6238, 0.9234], ["O", 0.7152, 0.6525, 0.6225], ["O", 0.5388, 0.972, 0.6844], ["O", 0.4792, 0.9617, 0.4801], ["P", 0.1252, 0.403, 0.6739], ["O", 0.2003, 0.6466, 0.7596], ["O", 0.7526, 0.466, 0.9529], ["Mg", 0.6109, 0.6418, 0.6739], ["O", 0.3306, 0.7536, 0.9159], ["O", 0.2489, 0.385, 0.6538], ["P", 0.3829, 0.8682, 0.9367], ["O", 0.4671, 0.8304, 0.9738], ["O", 0.2737, 0.4754, 0.5166], ["O", 0.6794, 0.5228, 0.7113], ["O", 0.1398, 0.385, 0.8687], ["O", 0.1847, 0.5102, 0.954], ["O", 0.902, 0.1458, 0.5255], ["O", 0.3134, 0.6258, 0.8392], ["O", 0.859, 0.0585, 0.8294], ["O", 0.9986, 0.3884, 0.4618], ["P", 0.8043, 0.7592, 0.613], ["O", 0.1166, 0.3556, 0.72], ["P", 0.0229, 0.4084, 0.8405], ["Mg", 0.06, 0.5358, 0.7447], ["O", 0.6875, 0.7385, 0.4712], ["O", 0.3636, 0.271, 0.5409], ["Mg", 0.128, 0.224, 0.7665], ["O", 0.7835, 0.7834, 0.815], ["O", 0.3534, 0.3713, 0.9924], ["O", 0.1112, 0.8676, 0.818], ["O", 0.325, 0.6389, 0.5906], ["O", 0.9803, 0.1387, 0.7499], ["O", 0.0803, 0.7747, 0.5476], ["Mg", 0.5649, 0.9638, 0.6219], ["Mg", 0.0113, 0.3916, 0.5829], ["O", 0.6345, 0.045, 0.8494], ["O", 0.0877, 0.541, 0.6791], ["O", 0.6255, 0.125, 0.447], ["O", 0.7427, 0.2966, 0.6389], ["Mg", 0.6421, 0.98, 0.9092], ["O", 0.5812, 0.1391, 0.6209], ["O", 0.2812, 0.9533, 0.9553], ["P", 0.8841, 0.0602, 0.726], ["P", 0.7523, 0.1276, 0.8491], ["P", 0.6076, 0.266, 0.641], ["O", 0.0259, 0.3432, 0.6441], ["O", 0.6158, 0.3611, 0.8877], ["O", 0.7746, 0.1513, 0.8962]]}, "definitions": "The barrier for holes is the channel's valence edge less the insulator's, and that for electrons is the insulator's conduction edge less the channel's. By our own rule, the glass's valence edge passes over one filled level for every 20 anions, which in oxides usually puts it 0.2 to 0.7 eV under the highest, and with nitrogen can put it further. Its conduction edge passes over up to as many empty levels that are spread over fewer than ten atoms.", "run_times": ["r²SCAN and HSE06 on the channel's crystal in our DFT code (8 atoms): 26 s on 16 vCPUs (Intel Xeon).", "melt, quench and vibrations of the glass with PET-MAD, 6 runs (117 atoms): 2,552 to 2,746 s each on 4 vCPUs (AMD EPYC).", "r²SCAN relaxation of the glass in our DFT code, 6 runs (117 atoms): 123 to 1,277 s each on 16 vCPUs (AMD EPYC, Intel Xeon).", "levels of the glass in our DFT code, once with HSE06 and twice with dielectric-dependent PBE0, 6 runs (117 atoms): 252 to 378 s each on 16 vCPUs (AMD EPYC, Intel Xeon).", "melt and quench of the insulator on the channel with PET-MAD, 10 runs (234 atoms): 1,162 to 1,395 s each on 16 vCPUs (AMD EPYC, Intel Xeon).", "r²SCAN relaxation of the stack in our DFT code, 10 runs (234 atoms): 150 to 381 s each on 16 vCPUs (Intel Xeon)."]}